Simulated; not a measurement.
{"material": "amorphous Ga₀.₈Tm₀.₂O₁.₅ on GaN", "family": "amorphous insulators on GaN and silicon carbide", "design": {"channel": "GaN", "host": "Ga", "guest": "Tm", "share": 0.2, "nitrogen": 0}, "what": "one periodic stack of amorphous Ga₀.₈Tm₀.₂O₁.₅ and GaN(0001), with two interfaces", "formula": "Ga160Tm10H18N120O84", "method": "Quenched from the melt with the learned potential PET-MAD, and partly relaxed in r²SCAN (our DFT code) with the channel's inner planes held. The barriers use this stack's line-up, HSE06 edges for the channel, and dielectric-dependent PBE0 edges for the vibrating glass. The channel is two mirrored halves, whose backs are capped with hydrogen and face each other across a gap.", "check_against_measurements": {"summary": "Barriers for holes were compared with 18 photoemission values from three groups, mostly of simple oxides on GaN. A change of insulator within one group's values was 0.63 eV off, against 1.03 eV for predicting no change, but among the metal oxides alone it was hardly better than predicting no change. Barriers for electrons failed the same check (1.6 eV off, no better than no change), and oxynitrides, the interface's own dipole and the other properties are unchecked.", "properties": {"barrier for holes": {"bar": "missed, with an error in a change of 0.63 eV, where 0.5 was allowed and predicting no change gives 1.03", "least_change_taken_as_resolved": "0.65 eV"}}, "failed": {"barrier for electrons": "an error in a change of 1.63 eV, against a bar of 0.50 and 1.60 for predicting no change"}}, "known_limit": "Against 12 measured cases on GaN and SiC, ten of this method's conduction edges were within about 0.8 eV, as often high as low. MgO's was about 3 eV too low, and that of an oxide of Al and Ti 1.5 eV too high. So a change in the barrier for electrons between insulators was no better than predicting none. Where our DFT code holds a lanthanide's 4f shell in the core, it uses pslibrary's PAW files with an added f projector. That projector was set by agreement with VASP, so a repeat in VASP isn't wholly independent.", "caveats": ["The learned potential treated Tm as Lu. DFT has Tm with its 4f shell in the core, so the edges leave out any 4f levels.", "By our own rule, a cell is partly crystallised if its cations' strongest Bragg peak is over half a perfect crystal's. Glassy ones have 0.15 to 0.4 of it, and some lie between.", "The hybrid's gaps of these glasses can miss those of real films by about 2 eV either way. Silica's is 9.9 eV against a measured 8.9 (Afanas'ev and Stesmans, 2000), and MgO's barriers on GaN are 2.3 eV for holes and 0.1 for electrons, against a measured 1.2 and 2.8 (Supardan and colleagues, 2019)."], "against_photoemission": "This very pair wasn't compared. In the check's Ga₂O₃ on GaN, the insulator's conduction edge over the channel's valence edge is 0.38 eV below one group's measured value, and the barrier for holes is within 0.1 eV of one group's measured value. This design may miss by another amount.", "quench_ps": 14.1, "partly_crystallised": false, "strongest_bragg_peak_of_the_cations": 0.233, "barriers_ev": {"electrons": 0.707, "holes": 1.04}, "r2scan_gap_at_one_k_point_ev": 2.187, "largest_force_left_ev_angstrom": 0.137, "structure_from_learned_potential": {"lattice_angstrom": [[9.567, 5.524, 0.0], [-9.567, 5.524, 0.0], [0.0, 0.0, 46.64]], "sites_fractional": [["Ga", 0.999, 0.502, 0.5994], ["Ga", 0.1655, 0.828, 0.6006], ["Ga", 0.0043, 0.9993, 0.6033], ["Ga", 0.1675, 0.3378, 0.6018], ["Ga", 0.342, 0.6718, 0.6009], ["Ga", 0.3333, 0.1661, 0.6], ["Ga", 0.5011, 0.4996, 0.6], ["Ga", 0.6708, 0.8373, 0.6007], ["Ga", 0.5022, 0.9993, 0.6018], ["Ga", 0.666, 0.3308, 0.5996], ["Ga", 0.8353, 0.6647, 0.6028], ["Ga", 0.8342, 0.1684, 0.6011], ["N", 0.1723, 0.6663, 0.5875], ["N", 0.3337, 0.9981, 0.5883], ["N", 0.1666, 0.1692, 0.5888], ["N", 0.335, 0.501, 0.5876], ["N", 0.5046, 0.8366, 0.5868], ["N", 0.4993, 0.3325, 0.5871], ["N", 0.6686, 0.6669, 0.5885], ["N", 0.8408, 0.0041, 0.5884], ["N", 0.6667, 0.1651, 0.587], ["N", 0.8298, 0.4987, 0.5869], ["N", 0.0006, 0.8326, 0.5877], ["N", 0.0013, 0.3347, 0.5875], ["Ga", 0.1679, 0.6669, 0.5456], ["Ga", 0.3337, 0.9994, 0.546], ["Ga", 0.1658, 0.1667, 0.5463], ["Ga", 0.3332, 0.5, 0.5458], ["Ga", 0.5007, 0.834, 0.5455], ["Ga", 0.4999, 0.3333, 0.5453], ["Ga", 0.6676, 0.6669, 0.5462], ["Ga", 0.835, 0.0009, 0.5462], ["Ga", 0.6666, 0.166, 0.5456], ["Ga", 0.8326, 0.5003, 0.5454], ["Ga", 0.9997, 0.8333, 0.5461], ["Ga", 0.0002, 0.3332, 0.5458], ["N", 0.0, 0.5, 0.5322], ["N", 0.1667, 0.8333, 0.5322], ["N", 0.0, 0.0, 0.5322], ["N", 0.1667, 0.3333, 0.5322], ["N", 0.3333, 0.6667, 0.5322], ["N", 0.3333, 0.1667, 0.5322], ["N", 0.5, 0.5, 0.5322], ["N", 0.6667, 0.8333, 0.5322], ["N", 0.5, 0.0, 0.5322], ["N", 0.6667, 0.3333, 0.5322], ["N", 0.8333, 0.6667, 0.5322], ["N", 0.8333, 0.1667, 0.5322], ["Ga", 0.0, 0.5, 0.4902], ["Ga", 0.1667, 0.8333, 0.4902], ["Ga", 0.0, 0.0, 0.4902], ["Ga", 0.1667, 0.3333, 0.4902], ["Ga", 0.3333, 0.6667, 0.4902], ["Ga", 0.3333, 0.1667, 0.4902], ["Ga", 0.5, 0.5, 0.4902], ["Ga", 0.6667, 0.8333, 0.4902], ["Ga", 0.5, 0.0, 0.4902], ["Ga", 0.6667, 0.3333, 0.4902], ["Ga", 0.8333, 0.6667, 0.4902], ["Ga", 0.8333, 0.1667, 0.4902], ["N", 0.1667, 0.6667, 0.4765], ["N", 0.3333, 1.0, 0.4765], ["N", 0.1667, 0.1667, 0.4765], ["N", 0.3333, 0.5, 0.4765], ["N", 0.5, 0.8333, 0.4765], ["N", 0.5, 0.3333, 0.4765], ["N", 0.6667, 0.6667, 0.4765], ["N", 0.8333, 1.0, 0.4765], ["N", 0.6667, 0.1667, 0.4765], ["N", 0.8333, 0.5, 0.4765], ["N", 0.0, 0.8333, 0.4765], ["N", 1.0, 0.3333, 0.4765], ["Ga", 0.1667, 0.6667, 0.4345], ["Ga", 0.3333, 1.0, 0.4345], ["Ga", 0.1667, 0.1667, 0.4345], ["Ga", 0.3333, 0.5, 0.4345], ["Ga", 0.5, 0.8333, 0.4345], ["Ga", 0.5, 0.3333, 0.4345], ["Ga", 0.6667, 0.6667, 0.4345], ["Ga", 0.8333, 1.0, 0.4345], ["Ga", 0.6667, 0.1667, 0.4345], ["Ga", 0.8333, 0.5, 0.4345], ["Ga", 0.0, 0.8333, 0.4345], ["Ga", 1.0, 0.3333, 0.4345], ["N", 0.0, 0.5, 0.4208], ["N", 0.1667, 0.8333, 0.4208], ["N", 0.0, 0.0, 0.4208], ["N", 0.1667, 0.3333, 0.4208], ["N", 0.3333, 0.6667, 0.4208], ["N", 0.3333, 0.1667, 0.4208], ["N", 0.5, 0.5, 0.4208], ["N", 0.6667, 0.8333, 0.4208], ["N", 0.5, 0.0, 0.4208], ["N", 0.6667, 0.3333, 0.4208], ["N", 0.8333, 0.6667, 0.4208], ["N", 0.8333, 0.1667, 0.4208], ["Ga", 0.0, 0.5, 0.3788], ["Ga", 0.1667, 0.8333, 0.3788], ["Ga", 0.0, 0.0, 0.3788], ["Ga", 0.1667, 0.3333, 0.3788], ["Ga", 0.3333, 0.6667, 0.3788], ["Ga", 0.3333, 0.1667, 0.3788], ["Ga", 0.5, 0.5, 0.3788], ["Ga", 0.6667, 0.8333, 0.3788], ["Ga", 0.5, 0.0, 0.3788], ["Ga", 0.6667, 0.3333, 0.3788], ["Ga", 0.8333, 0.6667, 0.3788], ["Ga", 0.8333, 0.1667, 0.3788], ["N", 0.1667, 0.6667, 0.3651], ["N", 0.3333, 1.0, 0.3651], ["N", 0.1667, 0.1667, 0.3651], ["N", 0.3333, 0.5, 0.3651], ["N", 0.5, 0.8333, 0.3651], ["N", 0.5, 0.3333, 0.3651], ["N", 0.6667, 0.6667, 0.3651], ["N", 0.8333, 1.0, 0.3651], ["N", 0.6667, 0.1667, 0.3651], ["N", 0.8333, 0.5, 0.3651], ["N", 0.0, 0.8333, 0.3651], ["N", 1.0, 0.3333, 0.3651], ["H", 0.3333, 1.0, 0.3432], ["H", 0.1667, 0.1667, 0.3432], ["H", 0.3333, 0.5, 0.3432], ["H", 0.5, 0.8333, 0.3432], ["H", 0.6667, 0.6667, 0.3432], ["H", 0.6667, 0.1667, 0.3432], ["H", 0.8333, 0.5, 0.3432], ["H", 0.0, 0.8333, 0.3432], ["H", 1.0, 0.3333, 0.3432], ["Ga", 0.9988, 0.5047, 0.9977], ["Ga", 0.1647, 0.8341, 0.9995], ["Ga", 0.9991, 0.0029, 0.0015], ["Ga", 0.1667, 0.3344, 0.0013], ["Ga", 0.3299, 0.6667, 0.0017], ["Ga", 0.3329, 0.166, 0.0022], ["Ga", 0.5025, 0.5046, 0.0009], ["Ga", 0.669, 0.8376, 0.0017], ["Ga", 0.4941, 0.9949, 0.999], ["Ga", 0.661, 0.3282, 0.9968], ["Ga", 0.836, 0.6679, 0.9994], ["Ga", 0.8316, 0.173, 0.0008], ["N", 0.1638, 0.6672, 0.0141], ["N", 0.3313, 0.9986, 0.0144], ["N", 0.1669, 0.1682, 0.0146], ["N", 0.3341, 0.5013, 0.0141], ["N", 0.4994, 0.833, 0.0136], ["N", 0.5007, 0.3362, 0.0129], ["N", 0.6697, 0.6697, 0.0138], ["N", 0.8339, 0.0058, 0.0145], ["N", 0.6597, 0.1639, 0.0132], ["N", 0.8266, 0.4963, 0.0125], ["N", 0.9991, 0.8356, 0.0136], ["N", 0.0015, 0.3386, 0.0132], ["Ga", 0.1654, 0.6663, 0.0556], ["Ga", 0.333, 0.999, 0.0558], ["Ga", 0.1668, 0.1669, 0.0563], ["Ga", 0.3337, 0.5002, 0.056], ["Ga", 0.5, 0.8339, 0.0558], ["Ga", 0.5014, 0.3341, 0.0553], ["Ga", 0.6678, 0.6671, 0.0557], ["Ga", 0.8337, 0.0012, 0.0561], ["Ga", 0.6652, 0.1665, 0.0552], ["Ga", 0.8321, 0.4989, 0.0547], ["Ga", 0.0001, 0.8333, 0.0556], ["Ga", 0.0003, 0.3348, 0.0553], ["N", 0.0, 0.5, 0.0694], ["N", 0.1667, 0.8333, 0.0694], ["N", 0.0, 0.0, 0.0694], ["N", 0.1667, 0.3333, 0.0694], ["N", 0.3333, 0.6667, 0.0694], ["N", 0.3333, 0.1667, 0.0694], ["N", 0.5, 0.5, 0.0694], ["N", 0.6667, 0.8333, 0.0694], ["N", 0.5, 0.0, 0.0694], ["N", 0.6667, 0.3333, 0.0694], ["N", 0.8333, 0.6667, 0.0694], ["N", 0.8333, 0.1667, 0.0694], ["Ga", 0.0, 0.5, 0.1114], ["Ga", 0.1667, 0.8333, 0.1114], ["Ga", 0.0, 0.0, 0.1114], ["Ga", 0.1667, 0.3333, 0.1114], ["Ga", 0.3333, 0.6667, 0.1114], ["Ga", 0.3333, 0.1667, 0.1114], ["Ga", 0.5, 0.5, 0.1114], ["Ga", 0.6667, 0.8333, 0.1114], ["Ga", 0.5, 0.0, 0.1114], ["Ga", 0.6667, 0.3333, 0.1114], ["Ga", 0.8333, 0.6667, 0.1114], ["Ga", 0.8333, 0.1667, 0.1114], ["N", 0.1667, 0.6667, 0.1251], ["N", 0.3333, 1.0, 0.1251], ["N", 0.1667, 0.1667, 0.1251], ["N", 0.3333, 0.5, 0.1251], ["N", 0.5, 0.8333, 0.1251], ["N", 0.5, 0.3333, 0.1251], ["N", 0.6667, 0.6667, 0.1251], ["N", 0.8333, 1.0, 0.1251], ["N", 0.6667, 0.1667, 0.1251], ["N", 0.8333, 0.5, 0.1251], ["N", 0.0, 0.8333, 0.1251], ["N", 1.0, 0.3333, 0.1251], ["Ga", 0.1667, 0.6667, 0.1671], ["Ga", 0.3333, 1.0, 0.1671], ["Ga", 0.1667, 0.1667, 0.1671], ["Ga", 0.3333, 0.5, 0.1671], ["Ga", 0.5, 0.8333, 0.1671], ["Ga", 0.5, 0.3333, 0.1671], ["Ga", 0.6667, 0.6667, 0.1671], ["Ga", 0.8333, 1.0, 0.1671], ["Ga", 0.6667, 0.1667, 0.1671], ["Ga", 0.8333, 0.5, 0.1671], ["Ga", 0.0, 0.8333, 0.1671], ["Ga", 1.0, 0.3333, 0.1671], ["N", 0.0, 0.5, 0.1808], ["N", 0.1667, 0.8333, 0.1808], ["N", 0.0, 0.0, 0.1808], ["N", 0.1667, 0.3333, 0.1808], ["N", 0.3333, 0.6667, 0.1808], ["N", 0.3333, 0.1667, 0.1808], ["N", 0.5, 0.5, 0.1808], ["N", 0.6667, 0.8333, 0.1808], ["N", 0.5, 0.0, 0.1808], ["N", 0.6667, 0.3333, 0.1808], ["N", 0.8333, 0.6667, 0.1808], ["N", 0.8333, 0.1667, 0.1808], ["Ga", 0.0, 0.5, 0.2227], ["Ga", 0.1667, 0.8333, 0.2227], ["Ga", 0.0, 0.0, 0.2227], ["Ga", 0.1667, 0.3333, 0.2227], ["Ga", 0.3333, 0.6667, 0.2227], ["Ga", 0.3333, 0.1667, 0.2227], ["Ga", 0.5, 0.5, 0.2227], ["Ga", 0.6667, 0.8333, 0.2227], ["Ga", 0.5, 0.0, 0.2227], ["Ga", 0.6667, 0.3333, 0.2227], ["Ga", 0.8333, 0.6667, 0.2227], ["Ga", 0.8333, 0.1667, 0.2227], ["N", 0.1667, 0.6667, 0.2365], ["N", 0.3333, 1.0, 0.2365], ["N", 0.1667, 0.1667, 0.2365], ["N", 0.3333, 0.5, 0.2365], ["N", 0.5, 0.8333, 0.2365], ["N", 0.5, 0.3333, 0.2365], ["N", 0.6667, 0.6667, 0.2365], ["N", 0.8333, 1.0, 0.2365], ["N", 0.6667, 0.1667, 0.2365], ["N", 0.8333, 0.5, 0.2365], ["N", 0.0, 0.8333, 0.2365], ["N", 1.0, 0.3333, 0.2365], ["H", 0.3333, 1.0, 0.2583], ["H", 0.1667, 0.1667, 0.2583], ["H", 0.3333, 0.5, 0.2583], ["H", 0.5, 0.8333, 0.2583], ["H", 0.6667, 0.6667, 0.2583], ["H", 0.6667, 0.1667, 0.2583], ["H", 0.8333, 0.5, 0.2583], ["H", 0.0, 0.8333, 0.2583], ["H", 1.0, 0.3333, 0.2583], ["O", 0.6271, 0.6395, 0.7904], ["O", 0.9067, 0.9575, 0.7046], ["O", 0.4789, 0.3607, 0.8025], ["O", 0.4137, 0.7936, 0.9072], ["Ga", 0.0326, 0.455, 0.8385], ["Ga", 0.5947, 0.3263, 0.8275], ["Ga", 0.337, 0.5088, 0.9465], ["O", 0.1343, 0.9488, 0.7456], ["Tm", 0.2475, 0.7595, 0.8749], ["Ga", 0.1869, 0.9877, 0.6557], ["Ga", 0.5093, 0.1034, 0.8764], ["O", 0.6287, 0.7719, 0.6928], ["Ga", 0.4227, 0.6845, 0.7172], ["Ga", 0.7327, 0.8648, 0.7271], ["Ga", 0.5364, 0.7392, 0.7853], ["O", 0.741, 0.0236, 0.742], ["O", 0.1559, 0.8039, 0.8143], ["Ga", 0.8167, 0.7458, 0.7852], ["O", 0.3974, 0.0798, 0.9072], ["O", 0.8333, 0.2026, 0.64], ["Ga", 0.838, 0.0292, 0.9478], ["O", 0.9865, 0.5167, 0.6377], ["O", 0.4028, 0.8024, 0.6911], ["Ga", 0.0972, 0.5611, 0.7266], ["Ga", 0.1559, 0.0159, 0.8876], ["Ga", 0.4867, 0.3176, 0.6559], ["Tm", 0.1557, 0.3229, 0.8838], ["O", 0.4521, 0.9695, 0.9594], ["O", 0.9829, 0.578, 0.8545], ["O", 0.1572, 0.8183, 0.9606], ["Tm", 0.2325, 0.7159, 0.7839], ["O", 0.0678, 0.5618, 0.6886], ["O", 0.6897, 0.1953, 0.8909], ["Ga", 0.0312, 0.1314, 0.7166], ["O", 0.0109, 0.8704, 0.9099], ["O", 0.0411, 0.067, 0.8638], ["Tm", 0.8405, 0.3578, 0.9317], ["O", 0.201, 0.1815, 0.9082], ["O", 0.2216, 0.1953, 0.7063], ["O", 0.3266, 0.1566, 0.9622], ["Ga", 0.4435, 0.9794, 0.6996], ["Ga", 0.8344, 0.1614, 0.885], ["O", 0.0108, 0.3964, 0.7473], ["O", 0.8692, 0.6235, 0.798], ["Ga", 0.3192, 0.9884, 0.8228], ["Ga", 0.982, 0.7759, 0.7296], ["O", 0.1335, 0.2662, 0.8049], ["Ga", 0.4858, 0.6826, 0.8974], ["O", 0.7488, 0.3042, 0.6907], ["O", 0.8256, 0.1762, 0.9614], ["O", 0.6594, 0.7096, 0.9078], ["O", 0.6246, 0.2963, 0.639], ["O", 0.4548, 0.931, 0.8553], ["Ga", 0.007, 0.662, 0.6616], ["O", 0.407, 0.9424, 0.7918], ["O", 0.4541, 0.1578, 0.8426], ["O", 0.3959, 0.4321, 0.7496], ["O", 0.9572, 0.2292, 0.7004], ["O", 0.2756, 0.6624, 0.7408], ["Ga", 0.5492, 0.4683, 0.7701], ["Ga", 0.3455, 0.5138, 0.6552], ["Ga", 0.8176, 0.5567, 0.8742], ["O", 0.1532, 0.7146, 0.9141], ["Tm", 0.8561, 0.4411, 0.774], ["O", 0.158, 0.8196, 0.6406], ["O", 0.0202, 0.6502, 0.748], ["O", 0.321, 0.6553, 0.9616], ["O", 0.0662, 0.158, 0.755], ["O", 0.6333, 0.2856, 0.9569], ["O", 0.6312, 0.0435, 0.6896], ["O", 0.9731, 0.7604, 0.6907], ["O", 0.9783, 0.3089, 0.9069], ["Ga", 0.096, 0.034, 0.7773], ["O", 0.866, 0.1865, 0.7926], ["O", 0.1729, 0.3776, 0.6418], ["Ga", 0.9996, 0.71, 0.9335], ["O", 0.8637, 0.7298, 0.855], ["O", 0.7009, 0.8531, 0.962], ["O", 0.6931, 0.8595, 0.6396], ["O", 0.2771, 0.98, 0.6885], ["O", 0.458, 0.1131, 0.7274], ["Ga", 0.9823, 0.714, 0.8296], ["Tm", 0.9327, 0.0949, 0.8256], ["Ga", 0.7814, 0.1702, 0.7167], ["O", 0.937, 0.9238, 0.7988], ["Ga", 0.3602, 0.5584, 0.838], ["O", 0.724, 0.2482, 0.7452], ["O", 0.3654, 0.6394, 0.8027], ["O", 0.3287, 0.1594, 0.6406], ["Ga", 0.6712, 0.1719, 0.6581], ["O", 0.2406, 0.0923, 0.8033], ["O", 0.6765, 0.4532, 0.7475], ["Ga", 0.6835, 0.6879, 0.9459], ["O", 0.2044, 0.3386, 0.9613], ["O", 0.6931, 0.2886, 0.8014], ["O", 0.3407, 0.5037, 0.9075], ["Tm", 0.8324, 0.8265, 0.6674], ["O", 0.32, 0.3817, 0.8479], ["O", 0.658, 0.4273, 0.8592], ["Ga", 0.4666, 0.1336, 0.9433], ["O", 0.4749, 0.4664, 0.6404], ["Ga", 0.3044, 0.7957, 0.9405], ["Ga", 0.2975, 0.2732, 0.816], ["Tm", 0.8524, 0.8754, 0.8841], ["O", 0.0249, 0.9878, 0.6436], ["O", 0.5127, 0.5433, 0.9608], ["O", 0.0532, 0.4969, 0.8001], ["Tm", 0.6472, 0.0896, 0.7805], ["O", 0.0063, 0.0433, 0.9619], ["O", 0.969, 0.2763, 0.8521], ["O", 0.505, 0.346, 0.695], ["O", 0.5524, 0.7543, 0.7464], ["O", 0.839, 0.6863, 0.9593], ["Ga", 0.5472, 0.8471, 0.6624], ["O", 0.2102, 0.5538, 0.8569], ["O", 0.9755, 0.5127, 0.9596], ["Tm", 0.9971, 0.3687, 0.6654], ["O", 0.8485, 0.6695, 0.642], ["O", 0.3475, 0.5134, 0.6949], ["O", 0.8562, 0.5503, 0.9116], ["Ga", 0.5851, 0.8886, 0.8432], ["O", 0.7631, 0.9976, 0.8571], ["O", 0.6383, 0.9045, 0.8049], ["O", 0.5252, 0.9961, 0.6412], ["O", 0.216, 0.9317, 0.8618], ["O", 0.5131, 0.7036, 0.8569], ["O", 0.8277, 0.7754, 0.7458], ["Ga", 0.629, 0.3109, 0.7204], ["Ga", 0.3715, 0.3779, 0.7134], ["Ga", 0.1795, 0.1674, 0.9465], ["O", 0.3972, 0.6839, 0.6397], ["Ga", 0.2739, 0.0712, 0.7215], ["Ga", 0.038, 0.2962, 0.7755], ["O", 0.8253, 0.021, 0.9098]]}, "structure_after_r2scan": {"lattice_angstrom": [[9.567, 5.524, 0.0], [-9.567, 5.524, 0.0], [0.0, 0.0, 46.64]], "sites_fractional": [["Ga", 0.999, 0.5016, 0.5997], ["Ga", 0.1652, 0.8276, 0.6008], ["Ga", 0.0037, 0.9987, 0.6034], ["Ga", 0.1676, 0.3377, 0.602], ["Ga", 0.342, 0.6714, 0.6012], ["Ga", 0.3333, 0.166, 0.6004], ["Ga", 0.5015, 0.4995, 0.6003], ["Ga", 0.6704, 0.8371, 0.6012], ["Ga", 0.5017, 0.999, 0.6017], ["Ga", 0.6661, 0.3308, 0.5999], ["Ga", 0.8355, 0.6646, 0.6029], ["Ga", 0.8338, 0.1682, 0.6012], ["N", 0.1723, 0.6662, 0.5876], ["N", 0.3333, 0.9982, 0.5883], ["N", 0.1667, 0.169, 0.5889], ["N", 0.3354, 0.5011, 0.5877], ["N", 0.5045, 0.8363, 0.5869], ["N", 0.4993, 0.3323, 0.5872], ["N", 0.6687, 0.6671, 0.5886], ["N", 0.8404, 0.0038, 0.5885], ["N", 0.6665, 0.1652, 0.587], ["N", 0.8301, 0.4985, 0.587], ["N", 0.0006, 0.8325, 0.5877], ["N", 0.0015, 0.3346, 0.5876], ["Ga", 0.1679, 0.6669, 0.5458], ["Ga", 0.3336, 0.9994, 0.5461], ["Ga", 0.1658, 0.1668, 0.5464], ["Ga", 0.3332, 0.5001, 0.5459], ["Ga", 0.5007, 0.8339, 0.5456], ["Ga", 0.4999, 0.3333, 0.5454], ["Ga", 0.6676, 0.667, 0.5464], ["Ga", 0.835, 0.0009, 0.5464], ["Ga", 0.6666, 0.1661, 0.5456], ["Ga", 0.8326, 0.5003, 0.5456], ["Ga", 0.9997, 0.8333, 0.5462], ["Ga", 0.0002, 0.3333, 0.5459], ["N", 0.0, 0.5, 0.5322], ["N", 0.1667, 0.8333, 0.5322], ["N", 0.0, 0.0, 0.5322], ["N", 0.1667, 0.3333, 0.5322], ["N", 0.3333, 0.6667, 0.5322], ["N", 0.3333, 0.1667, 0.5322], ["N", 0.5, 0.5, 0.5322], ["N", 0.6667, 0.8333, 0.5322], ["N", 0.5, 0.0, 0.5322], ["N", 0.6667, 0.3333, 0.5322], ["N", 0.8333, 0.6667, 0.5322], ["N", 0.8333, 0.1667, 0.5322], ["Ga", 0.0, 0.5, 0.4902], ["Ga", 0.1667, 0.8333, 0.4902], ["Ga", 0.0, 0.0, 0.4902], ["Ga", 0.1667, 0.3333, 0.4902], ["Ga", 0.3333, 0.6667, 0.4902], ["Ga", 0.3333, 0.1667, 0.4902], ["Ga", 0.5, 0.5, 0.4902], ["Ga", 0.6667, 0.8333, 0.4902], ["Ga", 0.5, 0.0, 0.4902], ["Ga", 0.6667, 0.3333, 0.4902], ["Ga", 0.8333, 0.6667, 0.4902], ["Ga", 0.8333, 0.1667, 0.4902], ["N", 0.1667, 0.6667, 0.4765], ["N", 0.3333, 1.0, 0.4765], ["N", 0.1667, 0.1667, 0.4765], ["N", 0.3333, 0.5, 0.4765], ["N", 0.5, 0.8333, 0.4765], ["N", 0.5, 0.3333, 0.4765], ["N", 0.6667, 0.6667, 0.4765], ["N", 0.8333, 1.0, 0.4765], ["N", 0.6667, 0.1667, 0.4765], ["N", 0.8333, 0.5, 0.4765], ["N", 0.0, 0.8333, 0.4765], ["N", 1.0, 0.3333, 0.4765], ["Ga", 0.1667, 0.6667, 0.4345], ["Ga", 0.3333, 1.0, 0.4345], ["Ga", 0.1667, 0.1667, 0.4345], ["Ga", 0.3333, 0.5, 0.4345], ["Ga", 0.5, 0.8333, 0.4345], ["Ga", 0.5, 0.3333, 0.4345], ["Ga", 0.6667, 0.6667, 0.4345], ["Ga", 0.8333, 1.0, 0.4345], ["Ga", 0.6667, 0.1667, 0.4345], ["Ga", 0.8333, 0.5, 0.4345], ["Ga", 0.0, 0.8333, 0.4345], ["Ga", 1.0, 0.3333, 0.4345], ["N", 0.0, 0.5, 0.4208], ["N", 0.1667, 0.8333, 0.4208], ["N", 0.0, 0.0, 0.4208], ["N", 0.1667, 0.3333, 0.4208], ["N", 0.3333, 0.6667, 0.4208], ["N", 0.3333, 0.1667, 0.4208], ["N", 0.5, 0.5, 0.4208], ["N", 0.6667, 0.8333, 0.4208], ["N", 0.5, 0.0, 0.4208], ["N", 0.6667, 0.3333, 0.4208], ["N", 0.8333, 0.6667, 0.4208], ["N", 0.8333, 0.1667, 0.4208], ["Ga", 0.0, 0.5, 0.3788], ["Ga", 0.1667, 0.8333, 0.3788], ["Ga", 0.0, 0.0, 0.3788], ["Ga", 0.1667, 0.3333, 0.3788], ["Ga", 0.3333, 0.6667, 0.3788], ["Ga", 0.3333, 0.1667, 0.3788], ["Ga", 0.5, 0.5, 0.3788], ["Ga", 0.6667, 0.8333, 0.3788], ["Ga", 0.5, 0.0, 0.3788], ["Ga", 0.6667, 0.3333, 0.3788], ["Ga", 0.8333, 0.6667, 0.3788], ["Ga", 0.8333, 0.1667, 0.3788], ["N", 0.1667, 0.6667, 0.3651], ["N", 0.3333, 1.0, 0.3651], ["N", 0.1667, 0.1667, 0.3651], ["N", 0.3333, 0.5, 0.3651], ["N", 0.5, 0.8333, 0.3651], ["N", 0.5, 0.3333, 0.3651], ["N", 0.6667, 0.6667, 0.3651], ["N", 0.8333, 1.0, 0.3651], ["N", 0.6667, 0.1667, 0.3651], ["N", 0.8333, 0.5, 0.3651], ["N", 0.0, 0.8333, 0.3651], ["N", 1.0, 0.3333, 0.3651], ["H", 0.3333, 1.0, 0.3432], ["H", 0.1667, 0.1667, 0.3432], ["H", 0.3333, 0.5, 0.3432], ["H", 0.5, 0.8333, 0.3432], ["H", 0.6667, 0.6667, 0.3432], ["H", 0.6667, 0.1667, 0.3432], ["H", 0.8333, 0.5, 0.3432], ["H", 0.0, 0.8333, 0.3432], ["H", 1.0, 0.3333, 0.3432], ["Ga", 0.998, 0.5022, 0.998], ["Ga", 0.164, 0.8324, 0.9993], ["Ga", 0.9986, 0.0014, 0.0017], ["Ga", 0.166, 0.3326, 0.0014], ["Ga", 0.3289, 0.6654, 0.0014], ["Ga", 0.3325, 0.1646, 0.0022], ["Ga", 0.5017, 0.5032, 0.0011], ["Ga", 0.6686, 0.8359, 0.0017], ["Ga", 0.4935, 0.9932, 0.9989], ["Ga", 0.6607, 0.3268, 0.9971], ["Ga", 0.8354, 0.6662, 0.9994], ["Ga", 0.8307, 0.1708, 0.0007], ["N", 0.1635, 0.666, 0.0142], ["N", 0.3308, 0.9971, 0.0143], ["N", 0.1667, 0.1668, 0.0148], ["N", 0.3333, 0.5003, 0.0142], ["N", 0.4989, 0.8314, 0.0136], ["N", 0.5, 0.3349, 0.013], ["N", 0.6693, 0.6683, 0.014], ["N", 0.8334, 0.004, 0.0146], ["N", 0.6593, 0.1623, 0.0134], ["N", 0.8262, 0.4952, 0.0128], ["N", 0.9988, 0.8342, 0.0136], ["N", 0.0008, 0.3361, 0.0134], ["Ga", 0.1654, 0.6662, 0.0555], ["Ga", 0.3329, 0.9988, 0.0557], ["Ga", 0.1668, 0.1668, 0.0563], ["Ga", 0.3335, 0.5002, 0.056], ["Ga", 0.4999, 0.8338, 0.0556], ["Ga", 0.5013, 0.3339, 0.0553], ["Ga", 0.6678, 0.667, 0.0557], ["Ga", 0.8336, 0.0011, 0.056], ["Ga", 0.6651, 0.1662, 0.0551], ["Ga", 0.8319, 0.4988, 0.0547], ["Ga", 0.0001, 0.8331, 0.0555], ["Ga", 0.0001, 0.3344, 0.0553], ["N", 0.0, 0.5, 0.0694], ["N", 0.1667, 0.8333, 0.0694], ["N", 0.0, 0.0, 0.0694], ["N", 0.1667, 0.3333, 0.0694], ["N", 0.3333, 0.6667, 0.0694], ["N", 0.3333, 0.1667, 0.0694], ["N", 0.5, 0.5, 0.0694], ["N", 0.6667, 0.8333, 0.0694], ["N", 0.5, 0.0, 0.0694], ["N", 0.6667, 0.3333, 0.0694], ["N", 0.8333, 0.6667, 0.0694], ["N", 0.8333, 0.1667, 0.0694], ["Ga", 0.0, 0.5, 0.1114], ["Ga", 0.1667, 0.8333, 0.1114], ["Ga", 0.0, 0.0, 0.1114], ["Ga", 0.1667, 0.3333, 0.1114], ["Ga", 0.3333, 0.6667, 0.1114], ["Ga", 0.3333, 0.1667, 0.1114], ["Ga", 0.5, 0.5, 0.1114], ["Ga", 0.6667, 0.8333, 0.1114], ["Ga", 0.5, 0.0, 0.1114], ["Ga", 0.6667, 0.3333, 0.1114], ["Ga", 0.8333, 0.6667, 0.1114], ["Ga", 0.8333, 0.1667, 0.1114], ["N", 0.1667, 0.6667, 0.1251], ["N", 0.3333, 1.0, 0.1251], ["N", 0.1667, 0.1667, 0.1251], ["N", 0.3333, 0.5, 0.1251], ["N", 0.5, 0.8333, 0.1251], ["N", 0.5, 0.3333, 0.1251], ["N", 0.6667, 0.6667, 0.1251], ["N", 0.8333, 1.0, 0.1251], ["N", 0.6667, 0.1667, 0.1251], ["N", 0.8333, 0.5, 0.1251], ["N", 0.0, 0.8333, 0.1251], ["N", 1.0, 0.3333, 0.1251], ["Ga", 0.1667, 0.6667, 0.1671], ["Ga", 0.3333, 1.0, 0.1671], ["Ga", 0.1667, 0.1667, 0.1671], ["Ga", 0.3333, 0.5, 0.1671], ["Ga", 0.5, 0.8333, 0.1671], ["Ga", 0.5, 0.3333, 0.1671], ["Ga", 0.6667, 0.6667, 0.1671], ["Ga", 0.8333, 1.0, 0.1671], ["Ga", 0.6667, 0.1667, 0.1671], ["Ga", 0.8333, 0.5, 0.1671], ["Ga", 0.0, 0.8333, 0.1671], ["Ga", 1.0, 0.3333, 0.1671], ["N", 0.0, 0.5, 0.1808], ["N", 0.1667, 0.8333, 0.1808], ["N", 0.0, 0.0, 0.1808], ["N", 0.1667, 0.3333, 0.1808], ["N", 0.3333, 0.6667, 0.1808], ["N", 0.3333, 0.1667, 0.1808], ["N", 0.5, 0.5, 0.1808], ["N", 0.6667, 0.8333, 0.1808], ["N", 0.5, 0.0, 0.1808], ["N", 0.6667, 0.3333, 0.1808], ["N", 0.8333, 0.6667, 0.1808], ["N", 0.8333, 0.1667, 0.1808], ["Ga", 0.0, 0.5, 0.2227], ["Ga", 0.1667, 0.8333, 0.2227], ["Ga", 0.0, 0.0, 0.2227], ["Ga", 0.1667, 0.3333, 0.2227], ["Ga", 0.3333, 0.6667, 0.2227], ["Ga", 0.3333, 0.1667, 0.2227], ["Ga", 0.5, 0.5, 0.2227], ["Ga", 0.6667, 0.8333, 0.2227], ["Ga", 0.5, 0.0, 0.2227], ["Ga", 0.6667, 0.3333, 0.2227], ["Ga", 0.8333, 0.6667, 0.2227], ["Ga", 0.8333, 0.1667, 0.2227], ["N", 0.1667, 0.6667, 0.2365], ["N", 0.3333, 1.0, 0.2365], ["N", 0.1667, 0.1667, 0.2365], ["N", 0.3333, 0.5, 0.2365], ["N", 0.5, 0.8333, 0.2365], ["N", 0.5, 0.3333, 0.2365], ["N", 0.6667, 0.6667, 0.2365], ["N", 0.8333, 1.0, 0.2365], ["N", 0.6667, 0.1667, 0.2365], ["N", 0.8333, 0.5, 0.2365], ["N", 0.0, 0.8333, 0.2365], ["N", 1.0, 0.3333, 0.2365], ["H", 0.3333, 1.0, 0.2583], ["H", 0.1667, 0.1667, 0.2583], ["H", 0.3333, 0.5, 0.2583], ["H", 0.5, 0.8333, 0.2583], ["H", 0.6667, 0.6667, 0.2583], ["H", 0.6667, 0.1667, 0.2583], ["H", 0.8333, 0.5, 0.2583], ["H", 0.0, 0.8333, 0.2583], ["H", 1.0, 0.3333, 0.2583], ["O", 0.6324, 0.6315, 0.7911], ["O", 0.905, 0.9526, 0.705], ["O", 0.4783, 0.3536, 0.8033], ["O", 0.4091, 0.7871, 0.9068], ["Ga", 0.0301, 0.4422, 0.8386], ["Ga", 0.5943, 0.318, 0.8277], ["Ga", 0.3352, 0.5054, 0.9466], ["O", 0.1348, 0.9491, 0.7458], ["Tm", 0.2404, 0.7502, 0.8733], ["Ga", 0.1848, 0.9867, 0.6558], ["Ga", 0.5066, 0.097, 0.8769], ["O", 0.6251, 0.7675, 0.6932], ["Ga", 0.4287, 0.6845, 0.7167], ["Ga", 0.7335, 0.857, 0.7278], ["Ga", 0.5405, 0.7298, 0.7857], ["O", 0.732, 0.0122, 0.7419], ["O", 0.1682, 0.7797, 0.8198], ["Ga", 0.8219, 0.7372, 0.7848], ["O", 0.397, 0.0763, 0.9077], ["O", 0.832, 0.2013, 0.64], ["Ga", 0.8377, 0.0253, 0.9475], ["O", 0.9873, 0.5147, 0.638], ["O", 0.4007, 0.7999, 0.6912], ["Ga", 0.1005, 0.5577, 0.7268], ["Ga", 0.1481, 0.0093, 0.8878], ["Ga", 0.4867, 0.3164, 0.6562], ["Tm", 0.1532, 0.3169, 0.8838], ["O", 0.449, 0.9651, 0.9596], ["O", 0.9765, 0.5614, 0.8546], ["O", 0.154, 0.8124, 0.9605], ["Tm", 0.2357, 0.7068, 0.7837], ["O", 0.0664, 0.5582, 0.689], ["O", 0.6867, 0.1865, 0.8913], ["Ga", 0.0294, 0.1276, 0.7165], ["O", 0.0037, 0.8654, 0.9106], ["O", 0.0335, 0.0575, 0.864], ["Tm", 0.8372, 0.3511, 0.9316], ["O", 0.1968, 0.1752, 0.9084], ["O", 0.2194, 0.1926, 0.7058], ["O", 0.3254, 0.1532, 0.9624], ["Ga", 0.4395, 0.9764, 0.6993], ["Ga", 0.8321, 0.1544, 0.8848], ["O", 0.0123, 0.3928, 0.7473], ["O", 0.8792, 0.6188, 0.7981], ["Ga", 0.3216, 0.9769, 0.8237], ["Ga", 0.9881, 0.7744, 0.7298], ["O", 0.129, 0.2394, 0.8045], ["Ga", 0.4801, 0.6755, 0.8973], ["O", 0.7465, 0.2997, 0.6906], ["O", 0.8234, 0.1709, 0.9615], ["O", 0.6539, 0.7031, 0.908], ["O", 0.6242, 0.2958, 0.6391], ["O", 0.4499, 0.9239, 0.8548], ["Ga", 0.0077, 0.6598, 0.6619], ["O", 0.4069, 0.9311, 0.7918], ["O", 0.4527, 0.1505, 0.8429], ["O", 0.3915, 0.4134, 0.7505], ["O", 0.9519, 0.2221, 0.7004], ["O", 0.2801, 0.6551, 0.7406], ["Ga", 0.5482, 0.4594, 0.7707], ["Ga", 0.3463, 0.5126, 0.6554], ["Ga", 0.8155, 0.5463, 0.8743], ["O", 0.1498, 0.7113, 0.9132], ["Tm", 0.8561, 0.4311, 0.7738], ["O", 0.1568, 0.819, 0.6406], ["O", 0.029, 0.6509, 0.7487], ["O", 0.318, 0.6516, 0.9615], ["O", 0.0622, 0.1545, 0.7546], ["O", 0.6314, 0.2813, 0.9576], ["O", 0.6272, 0.0383, 0.6892], ["O", 0.9738, 0.7578, 0.6908], ["O", 0.9757, 0.3023, 0.9069], ["Ga", 0.0989, 0.0382, 0.7779], ["O", 0.8648, 0.1795, 0.7923], ["O", 0.1736, 0.3767, 0.6418], ["Ga", 0.9978, 0.7091, 0.9326], ["O", 0.865, 0.7204, 0.8554], ["O", 0.7018, 0.8496, 0.9623], ["O", 0.6917, 0.8583, 0.64], ["O", 0.2736, 0.9772, 0.6886], ["O", 0.4567, 0.1111, 0.727], ["Ga", 0.9858, 0.7057, 0.8304], ["Tm", 0.9238, 0.0795, 0.8252], ["Ga", 0.7767, 0.1606, 0.7167], ["O", 0.9407, 0.9148, 0.7988], ["Ga", 0.3579, 0.5468, 0.8378], ["O", 0.7225, 0.2412, 0.7452], ["O", 0.3678, 0.6294, 0.8026], ["O", 0.3279, 0.1586, 0.6409], ["Ga", 0.67, 0.1704, 0.6581], ["O", 0.2419, 0.0772, 0.8038], ["O", 0.6779, 0.447, 0.7484], ["Ga", 0.6815, 0.6838, 0.9458], ["O", 0.2048, 0.3353, 0.9618], ["O", 0.6935, 0.281, 0.8018], ["O", 0.3374, 0.4962, 0.9078], ["Tm", 0.8301, 0.8216, 0.6679], ["O", 0.3162, 0.37, 0.8479], ["O", 0.6549, 0.4161, 0.8598], ["Ga", 0.4657, 0.13, 0.9434], ["O", 0.4749, 0.4649, 0.6406], ["Ga", 0.3009, 0.7913, 0.9398], ["Ga", 0.297, 0.2573, 0.8171], ["Tm", 0.8442, 0.8652, 0.8838], ["O", 0.0225, 0.9856, 0.6436], ["O", 0.5108, 0.5416, 0.9612], ["O", 0.0567, 0.4773, 0.7999], ["Tm", 0.6459, 0.0814, 0.7802], ["O", 0.0058, 0.0415, 0.9623], ["O", 0.9638, 0.2636, 0.852], ["O", 0.5059, 0.3449, 0.6951], ["O", 0.5543, 0.7404, 0.7468], ["O", 0.8366, 0.6822, 0.9594], ["Ga", 0.5461, 0.8475, 0.6626], ["O", 0.2068, 0.5386, 0.8572], ["O", 0.9715, 0.5022, 0.9602], ["Tm", 0.9962, 0.3649, 0.6659], ["O", 0.8487, 0.6674, 0.642], ["O", 0.3479, 0.5099, 0.695], ["O", 0.8527, 0.5454, 0.912], ["Ga", 0.5791, 0.8793, 0.843], ["O", 0.7557, 0.9862, 0.8575], ["O", 0.6402, 0.8966, 0.8051], ["O", 0.5236, 0.9957, 0.641], ["O", 0.2124, 0.9275, 0.8631], ["O", 0.508, 0.6947, 0.857], ["O", 0.83, 0.7676, 0.7457], ["Ga", 0.629, 0.3073, 0.7206], ["Ga", 0.3703, 0.3739, 0.7136], ["Ga", 0.1786, 0.1641, 0.9465], ["O", 0.3969, 0.6824, 0.6399], ["Ga", 0.2727, 0.0704, 0.7215], ["Ga", 0.0401, 0.2952, 0.7767], ["O", 0.824, 0.0152, 0.9097]]}, "definitions": "The barrier for holes is the channel's valence edge less the insulator's, and that for electrons is the insulator's conduction edge less the channel's. By our own rule, the glass's valence edge passes over one filled level for every 20 anions, which in oxides usually puts it 0.2 to 0.7 eV under the highest, and with nitrogen can put it further. Its conduction edge passes over up to as many empty levels that are spread over fewer than ten atoms.", "run_times": ["r²SCAN and HSE06 on the channel's crystal in our DFT code (4 atoms): 11 s on 16 vCPUs (Intel Xeon).", "melt, quench and vibrations of the glass with PET-MAD, 6 runs (115 atoms): 1,318 to 2,578 s each on 4 vCPUs (AMD EPYC, Intel Xeon).", "r²SCAN relaxation of the glass in our DFT code, 6 runs (115 atoms): 216 to 492 s each on 16 vCPUs (Intel Xeon).", "levels of the glass in our DFT code, once with HSE06 and twice with dielectric-dependent PBE0, 6 runs (115 atoms): 475 to 921 s each on 16 vCPUs (Intel Xeon).", "melt and quench of the insulator on the channel with PET-MAD, 10 runs (302 atoms): 955 to 1,987 s each on 16 vCPUs (AMD EPYC, Intel Xeon).", "r²SCAN relaxation of the stack in our DFT code, 10 runs (392 atoms): 526 to 2,134 s each on 16 vCPUs (Intel Xeon)."]}